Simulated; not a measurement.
{"material": "amorphous SiO₂/largely crystalline HfO₂ with an oxide layer of 50% Gd and 50% Sm", "family": "dipole layers between amorphous silica and largely crystalline hafnia", "design": {"dopant": "Sm", "codopant": "Gd", "share": 50}, "added_cations_1e14_per_cm2": {"Gd": 3.63, "Sm": 3.63}, "method": "Learned potentials made this structure. NEP89 quenched the two films, and PET-MAD relaxed them, and then, with every mass set to 25 u, melted the middle of the stack at 5000 K, held it at 3200 K for 4.5 ps, cooled it to 1400 K in 9 ps and then to 100 K, and relaxed it. r²SCAN in VASP at 420 eV (PAW, Γ point, dipole correction) then relaxed it for up to 12 steps, towards 0.12 eV/Å. Atoms tagged 0 stayed where the potentials put them, and those tagged 2 moved as one body. A threshold shift is the vacuum step of a blank, which is the same stack with a layer of HfO₂, less this stack's. The learned potential is poor for open 4f shells, so it melted Y in place of Gd, and only the DFT relaxation tells the two apart. There Gd is trivalent, with its 4f electrons held in the core, so their levels are left out of the gap. The learned potential is poor for open 4f shells, so it melted Y in place of Sm, and only the DFT relaxation tells the two apart. There Sm is trivalent, with its 4f electrons held in the core, so their levels are left out of the gap. Our DFT code has no PAW file of Eu, Gd or Yb with 4f in the core, so VASP calculated these cells. The undoped ones are our DFT code's.", "check_against_measurements": "This method missed its check: for six elements, differences between mean shifts were 0.32 V off, where 0.25 was allowed and predicting no change gives 0.44. That supports a large change's direction, and not its size. The other quantities are unchecked. Measured with Gd alone, in other stacks: about −0.35 V from a cap of unknown dose, though +0.11 V without the gate's silicon overlayer (Caraveo-Frescas et al., Applied Physics Letters, 2012). No measured shift was compared for Sm.", "limits": "There is no silicon channel, gate metal or fixed charge, and the layer was put at the interface by hand. The potentials have no explicit long-range electrostatics. PET-MAD's energies favour large dipoles more than r²SCAN's do, so it probably exaggerates differences between layers. The slab's free faces can set its gap. The melt's height is fixed by an assumed volume for each oxide, which the added thickness mostly repeats.", "note": "This is one small glass. Its step scatters from glass to glass by 0.6 to 1.2 V, depending on the layer, so only the mean of many is a prediction. A state's shares are of its weight inside VASP's PAW spheres, and another division would give other shares.", "caution": "Some of these results are doubtful; see the notes after them.", "zero_of_the_shifts": "The blank only adds HfO₂ to HfO₂, which should shift nothing, yet its vacuum step lies 0.26 ± 0.05 V from that of the stack with no layer, for an unknown cause. So the zero of these shifts is unsure by about that much, and those from the blank were mostly more negative than the measured ones.", "threshold_shift_of_all_cells_V": {"mean": -0.564, "standard_error": 0.083, "cells": 127, "mean_from_the_stack_with_no_layer": -0.296}, "r2SCAN": {"vacuum_step_hafnia_less_silica_eV": -0.854, "slab_gap_eV": 4.176, "highest_filled_state_shares": {"Si": 0.0, "O": 0.94, "Hf": 0.06, "Sm": 0.0, "Gd": 0.0}, "lowest_empty_state_shares": {"Si": 0.07, "O": 0.26, "Hf": 0.15, "Sm": 0.15, "Gd": 0.36}, "threshold_shift_V": -1.079, "largest_force_left_eV_per_angstrom": 0.398, "dopants": {"Gd": {"effective_coordination_number": 5.01, "oxygen_bond_angstrom": 2.255, "share_of_its_oxygens_on_Si": 0.58, "share_of_its_oxygens_on_Hf": 0.47}, "Sm": {"effective_coordination_number": 5.65, "oxygen_bond_angstrom": 2.35, "share_of_its_oxygens_on_Si": 0.5, "share_of_its_oxygens_on_Hf": 0.44}}, "Si_O_Si_bridges": 38, "oxygens_on_one_Si": 20, "O_O_bonds": 0}, "structure_from_the_learned_potentials": {"cell_angstrom": [10.5, 10.5, 29.0], "elements": "Si O O O O Si Si O O O Si O Si O O Si Si O Si Si O O O O O O O Si O O Si O O O O O O O Si O Si Si O O Si O Si O O O O Si O O O O Si O O O Si O O Si O O Si O O Si Si Si O Hf Hf O O O O O O O O Hf O Hf O O O O O Hf O Hf O Hf O O O O O Hf Hf O O Hf Hf O O O O O Hf Hf O O O O Hf Hf O O O O Hf Hf O O O O Hf Hf O O Hf Hf O Hf Hf O O O Hf O Sm O Sm O O O O O O O Gd Gd O O O Gd Gd O Sm Sm", "tags": "00000101101101110010101010110010110000110110010101101101111000011010010022122212111111222121212112212111221211122211112212211211122222211221221111111111111111111111", "positions_angstrom": [[2.89, 8.423, 5.766], [7.888, 6.806, 6.114], [8.286, 2.009, 7.092], [9.665, 8.575, 5.618], [4.387, 8.602, 5.191], [6.295, 4.798, 16.818], [6.776, 9.222, 8.647], [4.28, 3.836, 9.477], [6.427, 8.85, 12.375], [8.072, 8.752, 7.784], [7.329, 1.298, 14.535], [10.112, 4.507, 10.358], [1.938, 3.24, 6.833], [8.682, 2.215, 10.388], [8.234, 4.391, 12.085], [9.696, 5.922, 9.67], [1.843, 8.073, 8.307], [3.144, 2.26, 6.353], [7.98, 5.991, 11.996], [1.388, 6.0, 6.308], [5.843, 2.059, 10.593], [4.971, 0.527, 5.601], [6.483, 1.355, 13.115], [1.742, 9.541, 5.409], [6.348, 1.213, 15.812], [8.966, 5.626, 8.302], [0.201, 7.144, 9.849], [1.123, 2.136, 18.921], [0.643, 9.047, 7.766], [0.4, 2.81, 6.529], [9.126, 0.766, 9.754], [2.182, 4.626, 6.07], [4.192, 7.457, 11.502], [6.664, 3.53, 17.889], [7.006, 9.18, 5.356], [5.868, 2.868, 6.045], [1.496, 6.551, 7.839], [10.315, 5.756, 6.01], [2.681, 7.14, 10.941], [6.166, 8.252, 9.809], [8.16, 8.385, 6.189], [5.316, 1.984, 12.15], [3.847, 1.266, 12.211], [10.125, 0.452, 6.138], [8.85, 5.644, 6.679], [2.213, 3.155, 11.039], [0.329, 9.528, 6.228], [2.413, 8.309, 9.812], [4.987, 1.571, 8.104], [5.769, 4.04, 15.516], [10.078, 10.373, 10.788], [9.874, 1.693, 7.11], [10.306, 2.623, 12.3], [8.509, 6.606, 10.599], [2.157, 7.042, 5.331], [6.374, 6.306, 11.93], [5.776, 7.841, 11.36], [2.603, 5.639, 10.304], [8.258, 10.396, 14.581], [5.635, 9.435, 7.521], [4.702, 1.822, 6.512], [6.578, 3.609, 8.407], [3.113, 8.473, 7.383], [9.325, 3.401, 11.295], [7.645, 5.652, 16.727], [1.97, 3.516, 8.418], [2.713, 4.065, 9.805], [10.328, 1.296, 8.595], [8.047, 4.34, 6.215], [5.43, 2.742, 9.192], [7.188, 3.207, 6.937], [5.518, 9.542, 5.907], [3.279, 2.065, 21.982], [10.278, 0.595, 23.375], [1.316, 7.277, 18.271], [6.774, 2.064, 21.986], [5.024, 4.552, 23.752], [5.03, 6.993, 23.802], [5.008, 9.052, 20.139], [5.03, 9.802, 23.748], [7.097, 6.351, 19.334], [5.737, 7.204, 15.038], [8.645, 10.497, 17.753], [3.196, 9.711, 19.458], [8.673, 8.083, 16.093], [8.268, 7.152, 17.924], [10.276, 4.592, 21.795], [10.273, 7.316, 21.989], [10.284, 9.844, 21.79], [6.192, 0.98, 18.67], [1.531, 9.799, 23.746], [4.832, 7.773, 16.846], [3.276, 4.593, 21.796], [3.242, 4.177, 19.643], [10.277, 2.067, 21.988], [6.819, 4.538, 19.776], [1.481, 8.613, 20.057], [3.277, 7.314, 21.992], [8.525, 4.552, 23.75], [1.67, 6.549, 16.415], [6.781, 7.312, 21.983], [10.418, 2.302, 14.431], [9.756, 9.764, 16.14], [1.63, 3.111, 20.15], [1.531, 1.74, 23.798], [3.28, 0.594, 23.373], [4.916, 1.834, 17.094], [8.523, 6.996, 23.809], [0.271, 1.029, 15.911], [10.03, 6.522, 18.429], [8.326, 3.316, 20.04], [3.283, 9.838, 21.791], [6.777, 5.846, 23.379], [8.525, 3.182, 22.277], [5.087, 3.632, 20.227], [3.726, 0.315, 17.67], [3.555, 8.732, 15.458], [2.418, 5.664, 18.799], [6.776, 0.597, 23.377], [8.526, 8.432, 22.274], [10.097, 1.665, 18.922], [1.524, 4.548, 23.75], [8.531, 9.805, 23.742], [3.916, 3.378, 17.94], [8.068, 1.829, 18.62], [1.526, 8.43, 22.274], [6.422, 8.55, 17.767], [1.397, 2.967, 17.614], [3.555, 2.061, 15.507], [5.025, 1.745, 23.805], [5.026, 3.184, 22.277], [5.03, 8.43, 22.275], [1.521, 6.991, 23.804], [6.777, 9.842, 21.794], [10.272, 5.844, 23.38], [6.822, 9.715, 19.522], [5.053, 5.795, 17.328], [1.528, 3.182, 22.275], [3.274, 5.844, 23.382], [0.409, 9.188, 17.761], [8.525, 1.745, 23.804], [6.778, 4.59, 21.795], [10.106, 10.094, 19.53], [8.599, 8.609, 19.806], [2.121, 7.406, 14.529], [1.641, 7.476, 12.174], [10.11, 8.232, 11.565], [3.273, 5.283, 14.336], [8.731, 6.985, 13.042], [1.694, 0.66, 19.394], [7.707, 10.48, 9.391], [8.428, 2.488, 14.633], [0.748, 9.077, 14.84], [1.114, 3.754, 14.804], [2.46, 4.472, 16.515], [7.372, 8.358, 14.325], [8.291, 0.588, 20.158], [3.289, 8.198, 18.149], [4.994, 3.495, 12.706], [5.322, 5.329, 13.884], [1.598, 1.183, 11.491], [1.544, 1.232, 13.582], [2.988, 3.053, 13.626], [2.379, 0.142, 15.692]]}, "structure_after_r2SCAN": {"cell_angstrom": [10.5, 10.5, 29.0], "elements": "Si O O O O Si Si O O O Si O Si O O Si Si O Si Si O O O O O O O Si O O Si O O O O O O O Si O Si Si O O Si O Si O O O O Si O O O O Si O O O Si O O Si O O Si O O Si Si Si O Hf Hf O O O O O O O O Hf O Hf O O O O O Hf O Hf O Hf O O O O O Hf Hf O O Hf Hf O O O O O Hf Hf O O O O Hf Hf O O O O Hf Hf O O O O Hf Hf O O Hf Hf O Hf Hf O O O Hf O Sm O Sm O O O O O O O Gd Gd O O O Gd Gd O Sm Sm", "tags": "00000101101101110010101010110010110000110110010101101101111000011010010022122212111111222121212112212111221211122211112212211211122222211221221111111111111111111111", "positions_angstrom": [[2.89, 8.423, 5.766], [7.888, 6.806, 6.114], [8.286, 2.009, 7.092], [9.665, 8.575, 5.618], [4.387, 8.602, 5.191], [5.897, 4.887, 16.608], [6.776, 9.222, 8.647], [4.263, 3.821, 9.485], [6.375, 8.71, 12.29], [8.072, 8.752, 7.784], [7.046, 1.271, 14.495], [10.1, 4.575, 10.302], [1.938, 3.24, 6.833], [8.593, 2.256, 10.19], [8.065, 4.284, 11.854], [9.697, 6.034, 9.665], [1.843, 8.073, 8.307], [3.144, 2.26, 6.353], [7.801, 5.875, 11.882], [1.388, 6.0, 6.308], [5.819, 2.01, 10.572], [4.971, 0.527, 5.601], [6.103, 1.233, 13.159], [1.742, 9.541, 5.409], [6.257, 1.421, 15.901], [8.966, 5.626, 8.302], [0.177, 7.261, 9.874], [0.859, 2.007, 18.705], [0.643, 9.047, 7.766], [0.4, 2.81, 6.529], [9.062, 0.767, 9.714], [2.182, 4.626, 6.07], [4.101, 7.419, 11.502], [6.224, 3.571, 17.654], [7.006, 9.18, 5.356], [5.868, 2.868, 6.045], [1.496, 6.551, 7.839], [10.315, 5.756, 6.01], [2.586, 7.136, 10.896], [6.096, 8.217, 9.724], [8.16, 8.385, 6.189], [5.132, 1.926, 12.058], [3.682, 1.182, 11.991], [10.125, 0.452, 6.138], [8.85, 5.644, 6.679], [2.138, 3.145, 10.996], [0.329, 9.528, 6.228], [2.46, 8.322, 9.778], [4.987, 1.571, 8.104], [5.453, 4.195, 15.244], [9.958, 10.414, 10.795], [9.874, 1.693, 7.11], [10.215, 2.627, 12.095], [8.479, 6.629, 10.62], [2.157, 7.042, 5.331], [6.206, 6.179, 11.651], [5.69, 7.76, 11.238], [2.575, 5.632, 10.275], [7.82, 10.304, 14.598], [5.635, 9.435, 7.521], [4.702, 1.822, 6.512], [6.578, 3.609, 8.407], [3.113, 8.473, 7.383], [9.25, 3.426, 11.096], [7.254, 5.727, 16.567], [1.97, 3.516, 8.418], [2.69, 4.062, 9.799], [10.328, 1.296, 8.595], [8.047, 4.34, 6.215], [5.427, 2.742, 9.191], [7.188, 3.207, 6.937], [5.518, 9.542, 5.907], [2.905, 2.041, 21.75], [9.904, 0.571, 23.143], [0.955, 7.299, 18.08], [6.4, 2.041, 21.755], [4.65, 4.528, 23.52], [4.656, 6.97, 23.571], [4.668, 9.011, 19.96], [4.656, 9.778, 23.516], [6.69, 6.284, 19.178], [5.208, 7.295, 14.874], [8.381, 10.404, 17.583], [2.855, 9.673, 19.348], [8.399, 8.008, 16.082], [7.894, 7.169, 17.873], [9.902, 4.569, 21.563], [9.899, 7.292, 21.758], [9.91, 9.82, 21.559], [5.919, 1.02, 18.575], [1.157, 9.775, 23.514], [4.459, 7.836, 16.733], [2.902, 4.57, 21.565], [2.902, 4.238, 19.474], [9.903, 2.043, 21.757], [6.444, 4.46, 19.555], [1.078, 8.568, 19.858], [2.903, 7.29, 21.76], [8.151, 4.528, 23.519], [1.255, 6.562, 16.246], [6.407, 7.288, 21.752], [10.145, 2.241, 14.134], [9.419, 9.676, 15.916], [1.306, 3.106, 19.841], [1.157, 1.717, 23.567], [2.906, 0.571, 23.142], [4.682, 1.94, 17.093], [8.149, 6.973, 23.578], [-0.186, 0.916, 15.578], [9.672, 6.587, 18.342], [7.957, 3.254, 19.78], [2.909, 9.815, 21.56], [6.403, 5.822, 23.147], [8.151, 3.158, 22.045], [4.719, 3.569, 20.027], [3.478, 0.403, 17.779], [3.136, 8.918, 15.504], [1.963, 5.607, 18.549], [6.402, 0.573, 23.146], [8.152, 8.408, 22.043], [9.794, 1.687, 18.63], [1.15, 4.525, 23.519], [8.157, 9.781, 23.511], [3.576, 3.463, 17.79], [7.784, 1.781, 18.353], [1.152, 8.406, 22.043], [6.074, 8.573, 17.618], [1.343, 2.421, 17.26], [3.465, 2.05, 15.432], [4.651, 1.722, 23.573], [4.652, 3.16, 22.045], [4.656, 8.406, 22.044], [1.147, 6.967, 23.573], [6.403, 9.818, 21.562], [9.898, 5.821, 23.148], [6.474, 9.734, 19.372], [4.638, 5.849, 17.137], [1.154, 3.159, 22.043], [2.9, 5.82, 23.15], [0.254, 9.256, 17.435], [8.151, 1.721, 23.572], [6.404, 4.566, 21.564], [9.762, 10.085, 19.327], [8.208, 8.587, 19.637], [1.852, 7.502, 14.393], [1.549, 7.46, 12.094], [9.902, 8.305, 11.9], [2.908, 5.295, 14.215], [8.378, 6.715, 13.126], [1.272, 0.56, 19.357], [7.638, 10.489, 9.364], [8.179, 2.415, 14.327], [-0.049, 8.82, 14.142], [0.794, 3.637, 14.729], [2.113, 4.488, 16.347], [7.096, 8.18, 14.309], [8.021, 0.572, 19.93], [2.949, 8.149, 18.067], [4.8, 3.457, 12.547], [4.95, 5.43, 13.582], [1.5, 1.092, 11.297], [1.334, 1.173, 13.436], [2.746, 3.028, 13.472], [2.031, 0.412, 15.899]]}, "notes_on_the_results": {"known_limit": "Where our DFT code holds a lanthanide's 4f shell in the core, it uses pslibrary's PAW files with an added f projector. That projector was set by agreement with VASP, so a repeat in VASP isn't wholly independent. "}, "run_times": ["melt and quench of 2 cells with the learned potential PET-MAD, 64 runs (164 atoms): 3,923 to 6,856 s each on 4 vCPUs (AMD EPYC).", "r²SCAN relaxation in VASP, 127 runs (164 atoms): 1,276 to 7,498 s each on 16 vCPUs (AMD EPYC, Intel Xeon).", "HSE06 single point in VASP, 4 runs (164 atoms): 1,474 to 2,266 s each on 16 vCPUs (AMD EPYC)."]}